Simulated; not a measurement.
{"subject": "A step of wet etching: the Zn–Te bond of Zn(OH)(H₂O)₂–TeH, attacked in water by Br₂, as an oxidant, with 3 further water molecules", "context": "The cluster is a free molecule that stands for one site of ZnTe, with no lattice to hold it. A metal starts with at most four neighbours here, fewer than it has in many solids, and so may react far more easily than its film. Its levels include its uptake of water, which is taken to be fast, so they aren't like for like with a nonmetal's. It can take up only the case's own few waters, which it shares with any second metal, so it may still have too few. The etchant is met in bromine water, and HBr with an oxidant. Clusters and etchants are crossed systematically, so this needn't be a workable etch, and one step's rate isn't a film's etch rate.", "cluster_smiles": "[OH][Zn:1](<-[OH2])(<-[OH2])[TeH:2]", "etchant_smiles": "[Br:3][Br:4]", "numbered_atoms": "1 is the centre, 2 leaves it, and 3 or an atom like it attacks, and parts from 4. Protons on N, O, S and halogens are free to move, so the names are of the starting forms.", "total_charge": 0, "method": {"search": "A learned potential (OrbMol-v2), with a correction for the solvent that we fitted to DFT, searched at random for the complexes, intermediates and saddles, with protons passing directly or by way of the other molecules. It kept only paths on which the named etchant breaks the named bond, though a water may bind the centre too, and which leave the cluster's other bonds whole. So an attack by another of the molecules, on another bond or on a capping group may be faster. Most of that search ran on a quicker network that we taught to copy the potential, which then refined the lowest. A second search tried more of the waters on each metal, and other ways of sharing them and their protons, at the minima and saddles of the likelier paths, and a third did so again at those that then seemed to decide the barrier. DFT converged those that seemed clearly lower, and ωB97M-V chose among them. B3LYP-D4 binds each of a metal's ligands about 10 kJ/mol more weakly than ωB97M-V. That, and its liking for H₃O⁺, were then allowed for in choosing those forms, the paths and the side wells. All structures are closed shells, so no path by way of radicals, or of the solid's own electrons and holes, was searched.", "structures_and_vibrations": "B3LYP-D4 in PySCF, in a C-PCM continuum of water with SMD's radii (but at least 2 Å for metals), then converged the lowest candidates, followed each saddle downhill to both its ends by relaxations in short steps, and gave the vibrations, by differences of its forces. Its basis is def2-SVP on H to F, and def2-TZVP on heavier atoms without the main groups' f functions, with diffuse functions on N, chalcogens and halogens. Every structure, vibration and energy here is from DFT or beyond. ", "energies": "Final energies are single points by PySCF, in the def2-TZVPD basis with density fitting, in SMD's continuum of water at 25 °C, with SMD18's radii for Br and I and at least 2 Å for each metal. Elements past Kr have def2's scalar-relativistic core potentials, and there is no other relativity, no spin–orbit coupling and no counterpoise correction. The second continuum is C-PCM, with 1.2 times the van der Waals radii (1.32 Å for H, and at least 2.4 Å for metals) and no surface tensions. The values in a vacuum are on the same structures. There most ions with two or more negative charges don't bind their last electrons, which only the basis holds in. CCSD(T) is a composite estimate of its basis limit in a vacuum, with ωB97M-V's solvation energy added: Hartree–Fock in quadruple zeta, MP2's correlation extrapolated from triple and quadruple zeta (both by PySCF), and Psi4's DLPNO-CCSD(T) less its local MP2 in triple zeta, with its normal cut-offs, but for a tight one on pairs and looser ones on triples. The bases are jun-cc-pV(n+d)Z for H, B to F and Al to Cl, cc-pwCVnZ for the d block, and aug-cc-pwCVnZ less its highest diffuse shell for the heavier p block, with core potentials from Cu on. The d block's outer cores and the heavier p block's d shells are correlated, and other cores are frozen. On 14 small reactions of ours, the local approximation was 0.014 eV (0.6% of their mean size) from canonical CCSD(T) on average, and at most 0.04 eV (3%), and bound every complex a little too weakly.", "charges_and_bond_orders": "Charges, Wiberg's bond orders (both in intrinsic atomic orbitals) and frontier levels are ωB97M-V's in SMD. Atoms are numbered by their lines in that point's own structure, and angles are in degrees.", "free_energies": "A free energy adds to each method's energy the zero-point and thermal terms of a rigid rotor and harmonic oscillator, with Grimme's free-rotor entropy for soft modes, at 1 mol/L. Each state is the lowest arrangement that was found for it, with no symmetry number or entropy of conformers, so values are for one bond. Changes of conformer and of hydrogen bonds, the moves of protons away from an intermediate's centre or within the reactants' and products' complexes, and a metal's uptake of water are all taken to be fast.", "barriers_and_rates": "The barrier is the largest rise in free energy along the path, from the separate reactants, their complex, or any intermediate that is reached before that rise's top. B3LYP-D4, with estimated thermal terms, judges which minima off the path are so reached. But where such a minimum seemed deep enough to raise the barrier, and its way in lay within about 30 kJ/mol of that top, ωB97M-V at 25 °C settles it for all methods. Every method's barrier is along the path that is lowest by ωB97M-V, which needn't be its own lowest. Rates are Eyring's, with no tunnelling or recrossing. The continuum is that of pure water at 25 °C at every temperature, which is a rough stand-in for a hot or concentrated bath, and its own entropy is counted in the energy. Bringing molecules together costs a gas's entropy here, so a barrier from the separate reactants probably grows too fast with temperature, by roughly 15 kJ/mol in 100 K, and these rates give no reliable activation energy."}, "known_errors": "These calculations missed their check against measurements, in every method. On 31 measured rates of molecules in water, ωB97M-V's barriers are 13 kJ/mol (17%) off on average, which is over a hundredfold in rate. It orders 49 of 53 clearly different pairs of molecules' rates rightly, but its differences are about as far off as the measured ones are large. Against 19 etch rates of Si, Ge and their compounds, each taken as one site's barrier, it's 27 kJ/mol (30%) off, and orders only 16 of 21 clear pairs rightly, so it doesn't predict selectivities. Its 22 activation energies are 30 kJ/mol (51%) too low on average. No molecule tested an oxidation, fluoride's attack on Si, or any bond of Si or Ge but Si–O, and nothing tested HfO₂, ZrO₂, a low-k film or any III–V compound but AlN. For metals, ωB97M-V's barriers are 15 kJ/mol (29%) too low on average for eight exchanges on dissolved Al and Ga. Against nine etch rates of metals' oxides they are 44 (54%) too low, and order only 8 of 14 clear pairs rightly. The products' complex is the lowest oxidised form that was found, which may lie further steps beyond the last saddle. In our own tests, three new searches in place of the one, with an earlier and less thorough way of following them up, moved 102 barriers by 4 kJ/mol (6%) on average, 13 of them by over 10, and by at most 26. Converging and vibrating the structures again in a triple-zeta basis on every atom moved 21 smaller cases' barriers by 1.2 kJ/mol (1.4%) on average, and by at most 4. The forces leave out the grid's response. Adding it, on a finer grid, moved 34 structures' free energies by 0.3 kJ/mol on average (0.4% of a typical barrier), and by at most 3.", "separate_reactants": {"about": "The zero of every level is the cluster alone at 1 mol/L, and the etchant together with its waters at 1 mol/L, each in the continuum. Its metal has taken up no more water there, so the other levels include any that it then binds.", "cluster": {"centre": "Zn2", "centre's_charge": 1.42, "centre's_neighbours": [{"atoms": "Zn2–Te5", "group": "TeH, which leaves", "length_ang": 2.582, "bond_order": 0.44, "charge": -0.66}, {"atoms": "Zn2–O1", "group": "OH", "length_ang": 1.909, "bond_order": 0.22, "charge": -1.22, "hydrogen_bonds_accepted": 0, "angle_from_the_leaving_atom": 132}, {"atoms": "Zn2–O3", "group": "OH₂", "length_ang": 2.134, "bond_order": 0.09, "charge": -0.81, "hydrogen_bonds_accepted": 0, "angle_from_the_leaving_atom": 115}, {"atoms": "Zn2–O4", "group": "OH₂", "length_ang": 2.136, "bond_order": 0.09, "charge": -0.81, "hydrogen_bonds_accepted": 0, "angle_from_the_leaving_atom": 108}], "highest_filled_eV": -8.039, "lowest_empty_eV": 0.614, "imaginary_modes_counted_as_real_per_cm": ["36i", "18i"]}, "etchant_with_its_waters": {"molecules": "Br₂ + 3 H₂O", "highest_filled_eV": -10.141}}, "mechanism": "oxidation in several steps", "lowest_path_found": [{"point": "the reactants' complex", "molecules": "TeZnH₆O₃ + Br₂ + 3 H₂O", "free_energy_at_25_C_kJ_per_mol": {"ωB97M-V": 11.6, "PBE0-D3(BJ)": -1.5, "r²SCAN-D4": -3.2, "LC-ωPBE-D3(BJ)": 8.7, "ωB97M-V in C-PCM": -3.4}, "energy_without_thermal_terms_by_ωB97M-V_kJ_per_mol": -68.0, "centre": "Zn2", "centre's_charge": 1.42, "centre's_neighbours": [{"atoms": "Zn2–Te5", "group": "TeH, which leaves", "length_ang": 2.587, "bond_order": 0.42, "charge": -0.68}, {"atoms": "Zn2–O1", "group": "OH", "length_ang": 1.932, "bond_order": 0.2, "charge": -1.1, "hydrogen_bonds_accepted": 1, "angle_from_the_leaving_atom": 131}, {"atoms": "Zn2–O3", "group": "OH₂", "length_ang": 2.072, "bond_order": 0.1, "charge": -0.85, "hydrogen_bonds_accepted": 0, "angle_from_the_leaving_atom": 113}, {"atoms": "Zn2–O4", "group": "OH₂", "length_ang": 2.131, "bond_order": 0.09, "charge": -0.81, "hydrogen_bonds_accepted": 0, "angle_from_the_leaving_atom": 104}]}, {"point": "saddle 1", "what": "Between the two ends of its descents, Te5–Br7 forms.", "unstable_mode_per_cm": "69i", "that_mode_mostly_changes": ["Te5–Br7"], "free_energy_at_25_C_kJ_per_mol": {"ωB97M-V": 15.1, "PBE0-D3(BJ)": 4.4, "r²SCAN-D4": 2.8, "LC-ωPBE-D3(BJ)": 12.6, "ωB97M-V in C-PCM": 0.6}, "energy_without_thermal_terms_by_ωB97M-V_kJ_per_mol": -63.3, "centre": "Zn2", "centre's_charge": 1.43, "centre's_neighbours": [{"atoms": "Zn2–Te5", "group": "TeH, which leaves", "length_ang": 2.594, "bond_order": 0.41, "charge": -0.67}, {"atoms": "Zn2–O1", "group": "OH", "length_ang": 1.937, "bond_order": 0.2, "charge": -1.1, "hydrogen_bonds_accepted": 1, "angle_from_the_leaving_atom": 128}, {"atoms": "Zn2–O3", "group": "OH₂", "length_ang": 2.079, "bond_order": 0.11, "charge": -0.85, "hydrogen_bonds_accepted": 0, "angle_from_the_leaving_atom": 110}, {"atoms": "Zn2–O4", "group": "OH₂", "length_ang": 2.085, "bond_order": 0.1, "charge": -0.84, "hydrogen_bonds_accepted": 0, "angle_from_the_leaving_atom": 109}], "other_changing_bonds": [{"atoms": "Te5–Br7", "length_ang": 4.029, "bond_order": 0}]}, {"point": "intermediate 1", "what": "an intermediate with the bond whole, and no new group other than water on the metal", "molecules": "TeZnH₆O₃Br₂ + 3 H₂O", "free_energy_at_25_C_kJ_per_mol": {"ωB97M-V": -79.8, "PBE0-D3(BJ)": -104.1, "r²SCAN-D4": -109.1, "LC-ωPBE-D3(BJ)": -82.6, "ωB97M-V in C-PCM": -84.1}, "energy_without_thermal_terms_by_ωB97M-V_kJ_per_mol": -160.8, "centre": "Zn2", "centre's_charge": 1.48, "centre's_neighbours": [{"atoms": "Zn2–Te5", "group": "TeH(Br), which leaves", "length_ang": 2.685, "bond_order": 0.29, "charge": 0.26}, {"atoms": "Zn2–O1", "group": "OH", "length_ang": 1.917, "bond_order": 0.23, "charge": -1.1, "hydrogen_bonds_accepted": 1, "angle_from_the_leaving_atom": 122}, {"atoms": "Zn2–O3", "group": "OH₂", "length_ang": 2.046, "bond_order": 0.13, "charge": -0.85, "hydrogen_bonds_accepted": 0, "angle_from_the_leaving_atom": 108}, {"atoms": "Zn2–O4", "group": "OH₂", "length_ang": 2.043, "bond_order": 0.13, "charge": -0.85, "hydrogen_bonds_accepted": 0, "angle_from_the_leaving_atom": 105}]}, {"point": "held point 1", "what": "No lower saddle was found for this part, in which Br6–Br7 breaks. In its place this is the structure relaxed with Br6–Br7 held apart, from which DFT falls to the bonded side when it's let go.", "force_left_on_that_bond_eV_per_ang": 0.11, "free_energy_at_25_C_kJ_per_mol": {"ωB97M-V": -86.4, "PBE0-D3(BJ)": -96.2, "r²SCAN-D4": -94.9, "LC-ωPBE-D3(BJ)": -93.0, "ωB97M-V in C-PCM": -88.0}, "energy_without_thermal_terms_by_ωB97M-V_kJ_per_mol": -166.7, "note": "By ωB97M-V, with the thermal terms, it lies under a neighbouring minimum, and so is no barrier from that side.", "centre": "Zn2", "centre's_charge": 1.49, "centre's_neighbours": [{"atoms": "Zn2–Te5", "group": "TeH(Br), which leaves", "length_ang": 2.719, "bond_order": 0.26, "charge": 0.39}, {"atoms": "Zn2–O1", "group": "OH", "length_ang": 1.911, "bond_order": 0.23, "charge": -1.1, "hydrogen_bonds_accepted": 1, "angle_from_the_leaving_atom": 119}, {"atoms": "Zn2–O3", "group": "OH₂", "length_ang": 2.035, "bond_order": 0.14, "charge": -0.85, "hydrogen_bonds_accepted": 0, "angle_from_the_leaving_atom": 108}, {"atoms": "Zn2–O4", "group": "OH₂", "length_ang": 2.033, "bond_order": 0.13, "charge": -0.85, "hydrogen_bonds_accepted": 0, "angle_from_the_leaving_atom": 104}], "other_changing_bonds": [{"atoms": "Br6–Br7", "length_ang": 3.996, "bond_order": 0}], "other_imaginary_modes_counted_as_real_per_cm": ["9i"]}, {"point": "intermediate 2", "what": "an intermediate with the bond whole, and no new group other than water on the metal, after the oxidant has split", "molecules": "TeZnH₆O₃Br⁺ + Br⁻ + 3 H₂O", "free_energy_at_25_C_kJ_per_mol": {"ωB97M-V": -114.5, "PBE0-D3(BJ)": -136.3, "r²SCAN-D4": -133.9, "LC-ωPBE-D3(BJ)": -124.0, "ωB97M-V in C-PCM": -112.3}, "energy_without_thermal_terms_by_ωB97M-V_kJ_per_mol": -194.3, "centre": "Zn2", "centre's_charge": 1.48, "centre's_neighbours": [{"atoms": "Zn2–Te5", "group": "TeH(Br), which leaves", "length_ang": 2.702, "bond_order": 0.28, "charge": 0.28}, {"atoms": "Zn2–O1", "group": "OH₂", "length_ang": 2.03, "bond_order": 0.13, "charge": -0.86, "hydrogen_bonds_accepted": 0, "angle_from_the_leaving_atom": 104}, {"atoms": "Zn2–O3", "group": "OH", "length_ang": 1.916, "bond_order": 0.23, "charge": -1.1, "hydrogen_bonds_accepted": 1, "angle_from_the_leaving_atom": 121}, {"atoms": "Zn2–O4", "group": "OH₂", "length_ang": 2.046, "bond_order": 0.13, "charge": -0.85, "hydrogen_bonds_accepted": 0, "angle_from_the_leaving_atom": 108}]}, {"point": "held point 2", "what": "No lower saddle was found for this part, in which Te5–Br6 forms. In its place this is the structure relaxed with Te5–Br6 held apart, from which DFT falls to the bonded side when it's let go.", "force_left_on_that_bond_eV_per_ang": 0.04, "free_energy_at_25_C_kJ_per_mol": {"ωB97M-V": -125.3, "PBE0-D3(BJ)": -120.6, "r²SCAN-D4": -126.5, "LC-ωPBE-D3(BJ)": -125.0, "ωB97M-V in C-PCM": -123.2}, "energy_without_thermal_terms_by_ωB97M-V_kJ_per_mol": -206.8, "note": "By ωB97M-V, with the thermal terms, it lies under a neighbouring minimum, and so is no barrier from that side.", "centre": "Zn2", "centre's_charge": 1.53, "centre's_neighbours": [{"atoms": "Zn2–Te5", "group": "TeH(Br), which leaves", "length_ang": 3.09, "bond_order": 0.1, "charge": 0.36}, {"atoms": "Zn2–O1", "group": "OH", "length_ang": 1.963, "bond_order": 0.22, "charge": -1.1, "hydrogen_bonds_accepted": 1, "angle_from_the_leaving_atom": 96}, {"atoms": "Zn2–O3", "group": "OH₂", "length_ang": 2.181, "bond_order": 0.1, "charge": -0.83, "hydrogen_bonds_accepted": 0, "angle_from_the_leaving_atom": 89}, {"atoms": "Zn2–O4", "group": "OH₂", "length_ang": 2.158, "bond_order": 0.09, "charge": -0.81, "hydrogen_bonds_accepted": 0, "angle_from_the_leaving_atom": 170}, {"atoms": "Zn2–O8", "group": "OH₂", "length_ang": 2.136, "bond_order": 0.12, "charge": -0.81, "hydrogen_bonds_accepted": 0, "angle_from_the_leaving_atom": 83}, {"atoms": "Zn2–O10", "group": "OH₂", "length_ang": 2.177, "bond_order": 0.1, "charge": -0.82, "hydrogen_bonds_accepted": 0, "angle_from_the_leaving_atom": 85}], "other_changing_bonds": [{"atoms": "Te5–Br6", "length_ang": 4.579, "bond_order": 0}]}, {"point": "intermediate 3", "what": "an intermediate with the bond whole, and no new group other than water on the metal, after the oxidant has split", "molecules": "TeZnH₆O₃Br₂ + 3 H₂O", "free_energy_at_25_C_kJ_per_mol": {"ωB97M-V": -159.2, "PBE0-D3(BJ)": -184.0, "r²SCAN-D4": -185.5, "LC-ωPBE-D3(BJ)": -167.9, "ωB97M-V in C-PCM": -164.2}, "energy_without_thermal_terms_by_ωB97M-V_kJ_per_mol": -244.3, "centre": "Zn2", "centre's_charge": 1.48, "centre's_neighbours": [{"atoms": "Zn2–Te5", "group": "TeH(Br)(Br), which leaves", "length_ang": 2.686, "bond_order": 0.28, "charge": 0.37}, {"atoms": "Zn2–O1", "group": "OH₂", "length_ang": 2.036, "bond_order": 0.13, "charge": -0.85, "hydrogen_bonds_accepted": 0, "angle_from_the_leaving_atom": 106}, {"atoms": "Zn2–O3", "group": "OH", "length_ang": 1.916, "bond_order": 0.23, "charge": -1.1, "hydrogen_bonds_accepted": 1, "angle_from_the_leaving_atom": 121}, {"atoms": "Zn2–O4", "group": "OH₂", "length_ang": 2.041, "bond_order": 0.13, "charge": -0.85, "hydrogen_bonds_accepted": 0, "angle_from_the_leaving_atom": 105}]}, {"point": "saddle 2", "what": "Between the two ends of its descents, Zn2–Br6 forms and Zn2–Te5 breaks.", "unstable_mode_per_cm": "26i", "that_mode_mostly_changes": ["Zn2–Br6", "Zn2–Te5"], "free_energy_at_25_C_kJ_per_mol": {"ωB97M-V": -149.9, "PBE0-D3(BJ)": -159.7, "r²SCAN-D4": -167.7, "LC-ωPBE-D3(BJ)": -149.7, "ωB97M-V in C-PCM": -158.1}, "energy_without_thermal_terms_by_ωB97M-V_kJ_per_mol": -234.2, "centre": "Zn2", "centre's_charge": 1.5, "centre's_neighbours": [{"atoms": "Zn2–Te5", "group": "TeH(Br)(Br), which leaves", "length_ang": 2.91, "bond_order": 0.14, "charge": 0.33}, {"atoms": "Zn2–O1", "group": "OH₂", "length_ang": 2.128, "bond_order": 0.11, "charge": -0.83, "hydrogen_bonds_accepted": 0, "angle_from_the_leaving_atom": 98}, {"atoms": "Zn2–O4", "group": "OH", "length_ang": 1.98, "bond_order": 0.19, "charge": -1.03, "hydrogen_bonds_accepted": 2, "angle_from_the_leaving_atom": 163}, {"atoms": "Zn2–Br6", "group": "Br(Te)", "length_ang": 2.786, "bond_order": 0.11, "charge": -0.65, "hydrogen_bonds_accepted": 0, "angle_from_the_leaving_atom": 62}, {"atoms": "Zn2–O8", "group": "OH₂", "length_ang": 2.145, "bond_order": 0.11, "charge": -0.82, "hydrogen_bonds_accepted": 0, "angle_from_the_leaving_atom": 89}, {"atoms": "Zn2–O9", "group": "OH₂", "length_ang": 2.201, "bond_order": 0.09, "charge": -0.8, "hydrogen_bonds_accepted": 0, "angle_from_the_leaving_atom": 85}]}, {"point": "the products' complex", "molecules": "TeZnH₆O₃Br₂ + 3 H₂O", "free_energy_at_25_C_kJ_per_mol": {"ωB97M-V": -195.8, "PBE0-D3(BJ)": -199.4, "r²SCAN-D4": -202.5, "LC-ωPBE-D3(BJ)": -199.9, "ωB97M-V in C-PCM": -205.9}, "energy_without_thermal_terms_by_ωB97M-V_kJ_per_mol": -275.4, "centre": "Zn2", "centre's_charge": 1.49, "centre's_neighbours": [{"atoms": "Zn2–Te5", "group": "TeH(Br)(O), which leaves", "length_ang": 3.681, "bond_order": 0, "charge": 0.39}, {"atoms": "Zn2–O1", "group": "OH(Te)", "length_ang": 1.98, "bond_order": 0.17, "charge": -0.98, "hydrogen_bonds_accepted": 1}, {"atoms": "Zn2–O3", "group": "OH₂", "length_ang": 2.079, "bond_order": 0.11, "charge": -0.83, "hydrogen_bonds_accepted": 0}, {"atoms": "Zn2–O4", "group": "OH₂", "length_ang": 2.013, "bond_order": 0.14, "charge": -0.87, "hydrogen_bonds_accepted": 0}, {"atoms": "Zn2–Br6", "group": "Br", "length_ang": 2.37, "bond_order": 0.33, "charge": -0.77, "hydrogen_bonds_accepted": 0}], "imaginary_modes_counted_as_real_per_cm": ["113i"]}], "barrier": {"at_25_C_kJ_per_mol": {"ωB97M-V": 15.1, "PBE0-D3(BJ)": 24.3, "r²SCAN-D4": 17.7, "LC-ωPBE-D3(BJ)": 18.2, "ωB97M-V in C-PCM": 6.1}, "range_over_the_methods_kJ_per_mol": 18.2, "that_range_as_percent_of_ωB97M-V's_barrier": 120, "by_ωB97M-V_it_runs": "from the separate reactants to saddle 1", "its_parts_by_ωB97M-V_kJ_per_mol": {"energy_in_a_vacuum": -161.0, "the_continuum": 97.6, "zero_point_energy": 11.3, "thermal_enthalpy": -7.6, "minus_T_times_entropy": 74.9}, "the_same_rise_by_the_structures'_B3LYP-D4_kJ_per_mol": 2.3}, "rates": [{"celsius": 25, "barrier_by_ωB97M-V_kJ_per_mol": 15.1, "log10_of_the_rate_per_second_with_1_mol_per_L_of_etchant": {"ωB97M-V": 10.1, "PBE0-D3(BJ)": 8.5, "r²SCAN-D4": 9.7, "LC-ωPBE-D3(BJ)": 9.6, "ωB97M-V in C-PCM": 11.7}}, {"celsius": 80, "barrier_by_ωB97M-V_kJ_per_mol": 28.8, "log10_of_the_rate_per_second_with_1_mol_per_L_of_etchant": {"ωB97M-V": 8.6, "PBE0-D3(BJ)": 9.3, "r²SCAN-D4": 10.3, "LC-ωPBE-D3(BJ)": 9.0, "ωB97M-V in C-PCM": 10.8}}], "net_reaction": {"about": "That bond's reaction with the neutral reagent, between separate molecules in the continuum with no explicit water, each at 1 mol/L but for water, which is pure. The path's own products may differ from these, as by taking up water. Against eight measured equilibria, ωB97M-V's net reactions are 28 kJ/mol (109%) too favourable for the four in which HF replaces a borate's OH, and 6 (47%) off on average for the rest.", "smiles": "BrBr + [OH][Zn](<-[OH2])(<-[OH2])[TeH] >> Br[TeH] + [OH][Zn](<-[OH2])(<-[OH2])[Br]", "free_energy_at_25_C_kJ_per_mol": {"ωB97M-V": -168.8, "PBE0-D3(BJ)": -164.0, "r²SCAN-D4": -167.7, "LC-ωPBE-D3(BJ)": -167.8, "CCSD(T)": -166.0, "ωB97M-V in C-PCM": -156.0}, "energy_without_thermal_terms_by_ωB97M-V_kJ_per_mol": -168.6}, "other_saddles_or_held_points": {"about": "These are the structures' own B3LYP-D4 energies, with no thermal terms, above the reactants' complex. None is on the paths above.", "list": [{"between": ["the reactants' complex", "intermediate 2"], "is_a_saddle": true, "energy_kJ_per_mol": 28.5, "changing_bonds_ang": ["Te–Br 3.98"]}]}, "starts_in_the_search": 6498, "doubts": ["Some of these results are doubtful; see the notes after them."], "series": ["Zn(OH)(H₂O)₂ bound to a chalcogen, in which what changes is the group that leaves", "Zn(OH)(H₂O)₂–TeH with each etchant"], "structures_ang": {"the separate cluster": ["O 1.523 -1.082 1.317", "Zn -0.017 -0.380 0.433", "O 0.580 -0.752 -1.582", "O 0.370 1.694 0.100", "Te -2.547 -0.658 0.869", "H 1.304 -1.358 2.218", "H -0.081 -0.477 -2.239", "H 0.741 -1.693 -1.764", "H 1.275 1.964 0.331", "H -0.212 2.276 0.617", "H -2.938 0.465 -0.301"], "the reactants' complex": ["O -1.589 -1.330 0.992", "Zn 0.341 -1.398 0.968", "O 0.640 -1.534 -1.078", "O 1.045 0.598 1.216", "Te 2.000 -2.829 2.344", "Br 5.144 1.387 -1.479", "Br 3.182 1.025 -0.188", "O -2.392 0.665 -0.422", "O -0.575 0.405 -2.411", "O -0.661 2.460 0.573", "H -1.927 -1.313 1.899", "H 0.229 -0.805 -1.633", "H 1.562 -1.621 -1.363", "H 0.396 1.340 0.973", "H 1.305 0.756 2.140", "H 0.829 -3.925 2.798", "H -3.357 0.705 -0.481", "H -2.151 -0.139 0.166", "H -1.342 0.531 -1.795", "H -0.961 0.096 -3.245", "H -1.391 1.915 0.178", "H -0.327 3.011 -0.152"], "saddle 1": ["O -1.037 -0.857 1.846", "Zn 0.539 -1.213 0.778", "O 0.053 -0.970 -1.229", "O 1.557 0.603 0.901", "Te 2.255 -3.139 1.050", "Br 5.749 0.369 -2.273", "Br 3.924 0.036 -0.786", "O -2.267 1.146 0.806", "O -2.352 0.077 -1.666", "O -0.051 2.591 0.213", "H -1.591 -1.646 1.928", "H 0.165 -1.779 -1.752", "H -0.869 -0.629 -1.425", "H 1.003 1.397 0.634", "H 1.921 0.802 1.777", "H 2.337 -3.397 -0.595", "H -1.840 0.343 1.279", "H -2.989 1.462 1.368", "H -3.055 -0.586 -1.739", "H -2.482 0.500 -0.778", "H -0.921 2.156 0.410", "H -0.050 2.735 -0.746"], "intermediate 1": ["O -1.491 -1.105 1.310", "Zn 0.371 -0.879 0.917", "O 0.696 -1.207 -1.076", "O 0.860 1.100 1.051", "Te 2.272 -2.168 2.309", "Br 6.612 0.284 -0.417", "Br 4.283 -1.041 1.046", "O -2.725 0.499 -0.301", "O -1.265 -0.148 -2.488", "O -1.178 2.617 0.368", "H -1.757 -2.032 1.228", "H -0.010 -0.785 -1.659", "H 1.551 -0.891 -1.408", "H 0.105 1.722 0.806", "H 1.174 1.377 1.927", "H 2.242 -3.491 1.296", "H -2.327 -0.177 0.350", "H -3.688 0.453 -0.210", "H -1.887 0.134 -1.768", "H -1.008 0.671 -2.939", "H -1.836 1.929 0.087", "H -0.995 3.138 -0.429"], "held point 1": ["O -1.439 -1.099 1.362", "Zn 0.387 -0.781 0.894", "O 0.694 -1.054 -1.099", "O 0.876 1.181 1.113", "Te 2.356 -2.102 2.224", "Br 7.412 0.452 -1.089", "Br 4.307 -1.009 0.959", "O -2.737 0.531 -0.187", "O -1.354 -0.087 -2.431", "O -1.189 2.662 0.461", "H -1.674 -2.030 1.240", "H -0.066 -0.695 -1.659", "H 1.507 -0.656 -1.449", "H 0.112 1.800 0.881", "H 1.171 1.423 2.005", "H 2.310 -3.410 1.193", "H -2.323 -0.152 0.443", "H -3.696 0.497 -0.056", "H -1.979 0.132 -1.692", "H -1.807 -0.758 -2.964", "H -1.840 1.964 0.189", "H -1.026 3.189 -0.337"], "intermediate 2": ["O 0.296 0.411 -1.549", "Zn 1.026 0.671 0.328", "O 0.941 -0.985 1.288", "O -0.327 2.056 0.990", "Te 3.387 1.927 -0.054", "Br 2.817 0.574 -3.659", "Br 4.829 -0.098 0.590", "O -1.537 -1.698 1.041", "O -1.283 -1.720 -1.663", "O -2.606 0.780 1.312", "H -1.768 -2.464 1.587", "H -0.560 -1.481 1.228", "H 1.257 -0.880 2.198", "H -1.227 1.623 1.134", "H -0.083 2.470 1.834", "H 3.275 1.413 -1.717", "H 0.990 0.376 -2.250", "H -1.482 -1.811 -0.696", "H -0.285 -0.400 -1.658", "H -2.135 -1.527 -2.084", "H -2.317 -0.166 1.231", "H -3.208 0.930 0.567"], "held point 2": ["O -0.521 1.531 1.202", "Zn -0.021 0.302 -0.246", "O -1.099 -1.407 0.576", "O -1.707 0.848 -1.477", "Te 2.574 -0.736 1.071", "Br 3.077 0.062 -3.409", "Br 1.815 -0.823 3.527", "O 0.501 -1.083 -1.785", "O -2.035 0.014 2.661", "O 1.286 1.726 -1.246", "H 1.304 -0.838 -2.312", "H -1.532 -1.062 1.402", "H -0.494 -2.107 0.867", "H -2.952 0.309 2.562", "H -2.045 0.118 -2.021", "H 2.195 -2.340 0.827", "H -1.469 0.701 2.168", "H 0.680 -1.973 -1.439", "H -2.471 1.161 -0.966", "H 0.781 2.423 -1.694", "H 0.263 1.842 1.674", "H 1.868 1.333 -1.943"], "intermediate 3": ["O -0.011 0.629 -1.869", "Zn 1.086 0.382 -0.172", "O 1.160 -1.487 0.242", "O -0.019 1.473 1.153", "Te 3.336 1.803 -0.534", "Br 3.040 2.810 2.060", "Br 3.270 0.997 -3.205", "O -1.327 -2.122 0.570", "O -1.933 -1.163 -1.900", "O -1.732 -0.121 2.363", "H -0.324 -1.963 0.483", "H -1.444 -3.059 0.786", "H 1.711 -1.650 1.022", "H -0.677 0.913 1.671", "H 0.550 1.930 1.799", "H 2.508 3.156 -1.031", "H 0.534 0.558 -2.671", "H -1.819 -1.574 -1.003", "H -0.755 -0.047 -1.952", "H -2.813 -0.757 -1.889", "H -1.696 -0.908 1.760", "H -2.646 0.200 2.315"], "saddle 2": ["O 0.112 -0.283 1.949", "Zn 0.402 0.385 -0.051", "O -1.505 -1.699 -2.250", "O -1.481 0.384 -0.663", "Te 3.291 0.717 0.069", "Br 1.681 1.581 -2.217", "Br 4.521 -0.515 2.144", "O 0.710 -1.630 -0.722", "O 0.332 2.401 0.827", "O -2.554 -0.383 1.619", "H -1.376 -1.441 -3.174", "H 0.005 -1.823 -1.397", "H -1.612 -0.836 -1.740", "H -2.287 -0.033 0.713", "H -1.750 1.252 -0.997", "H 3.605 -0.626 -0.860", "H -0.874 -0.400 2.033", "H -0.340 2.457 1.526", "H 0.501 -1.157 2.114", "H 0.089 3.089 0.186", "H 1.563 -1.785 -1.157", "H -3.032 0.343 2.048"], "the products' complex": ["O -1.352 1.017 -0.770", "Zn -0.390 0.471 0.872", "O 1.531 0.704 0.111", "O -0.554 -1.535 0.929", "Te -1.376 3.249 -1.331", "Br -0.708 1.546 2.961", "Br -1.451 6.013 -1.594", "O 0.373 -2.536 -1.378", "O 0.610 0.023 -2.351", "O 0.732 -2.567 3.056", "H -2.260 0.680 -0.818", "H 1.461 0.534 -0.863", "H 1.873 1.608 0.199", "H -0.190 -1.967 0.105", "H -0.088 -1.943 1.707", "H -1.683 3.500 0.282", "H 1.249 -2.939 -1.283", "H 0.531 -1.688 -1.858", "H 0.747 0.401 -3.232", "H -0.234 0.406 -2.000", "H 0.166 -3.129 3.609", "H 1.012 -1.848 3.646"]}, "notes_on_the_results": {"doubts": ["For saddle 2: the surface is so flat that the vibrations don't confirm it as a saddle.", "For the products' complex: a further imaginary mode of 113i cm⁻¹ remained, though it was pushed along that mode and relaxed again."]}, "run_times": ["search by a learned potential (OrbMol-v2) plus a model of solvation, 6 runs (11 to 22 atoms): 99 to 3,761 s each on 16 vCPUs (AMD EPYC, Intel Xeon).", "convergence of saddles, with the descents to their ends, by B3LYP-D4 in C-PCM water, in PySCF, 15 runs (22 atoms): 180 to 2,206 s each on 8 vCPUs (AMD EPYC, Intel Xeon).", "relaxation of the lowest candidates by B3LYP-D4 in C-PCM water, in PySCF, 6 runs (22 atoms): 220 to 1,391 s each on 8 vCPUs (AMD EPYC, Intel Xeon).", "vibrations by B3LYP-D4 in C-PCM water, in PySCF, 10 runs (22 atoms): 924 to 1,656 s each on 16 vCPUs (AMD EPYC, Intel Xeon).", "def2-TZVPD single points in PySCF, in four functionals in SMD water, and in ωB97M-V also in C-PCM and a vacuum, 13 runs (22 atoms): 526 to 859 s each on 8 vCPUs (AMD EPYC, Intel Xeon).", "relaxation of the lowest candidates by B3LYP-D4 in C-PCM water, in PySCF, 6 runs (2 to 11 atoms): 15 to 268 s each on 4 vCPUs (AMD EPYC).", "vibrations by B3LYP-D4 in C-PCM water, in PySCF, 5 runs (2 to 11 atoms): 10 to 271 s each on 4 vCPUs (AMD EPYC, Intel Xeon).", "search by a learned potential (OrbMol-v2) plus a model of solvation, 3 runs (2 to 10 atoms): 12 to 236 s each on 4 vCPUs (AMD EPYC, Intel Xeon).", "def2-TZVPD single points in PySCF, in four functionals in SMD water, and in ωB97M-V also in C-PCM and a vacuum, 5 runs (2 to 11 atoms): 29 to 172 s each on 4 vCPUs (AMD EPYC)."]}